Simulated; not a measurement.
{"formula": "Na6PoO6", "space_group": "R-3", "property": "relaxed structure and formation energy", "method": {"name": "r²SCAN", "program": "our DFT code", "known_error": "On oxides and halides in our tests, it missed measured formation enthalpies by 0.07 eV per atom and volumes by 1% on average."}, "notes": ["A learned potential took the relaxation's first steps, and DFT finished it. No distortion of lower symmetry was looked for, except any that an order of spins or orbitals brings, so the crystal may be unstable against one.", "The values with spin–orbit coupling rest on a further run, with no atom moved. All the others leave it out. In our tests on six compounds, our DFT code and VASP differed by 0.01 eV per atom on average in the coupling's effect on the formation energy.", "The hull is built from a list of measured and predicted phases of these elements, in the same method. Most of those were relaxed by a learned potential and then loosely by DFT, which in a few left the potential's cell as it was.", "Without spin–orbit coupling, which lowers free atoms of Tl, Pb, Bi and Po, the cohesive energy is too high.", "The density takes Po's mass number as 209.", "The formation energy is relative to bcc Na, simple cubic Po and O₂ molecules.", "Our list of phases has no other structure of this formula, so none was compared.", "Nearly all the compounds of Po from which the hull is built are copies of like elements' compounds, so a missing competing phase is likelier than usual.", "Polonium has no stable isotope, so this crystal is radioactive."], "caution": "Some of these results are doubtful; see the notes after them.", "values": {"formation_energy_eV_per_atom": -1.504, "energy_above_hull_meV_per_atom": 0, "cohesive_energy_eV_per_atom": 3.48, "band_gap_eV": 1.74, "gap_is_direct": false, "least_direct_gap_eV": 1.88, "density_g_per_cm3": 4.16, "volume_Å3_per_atom": 13.62, "magnetic_order": "none", "formation_energy_with_spin_orbit_eV_per_atom": -1.45, "band_gap_with_spin_orbit_eV": 1.77, "least_direct_gap_with_spin_orbit_eV": 1.9, "dimensions_of_bonding": 3, "is_polar": false, "nearest_neighbours_Å": {"Po–O": 2.08, "Na–O": 2.29}, "neighbours": {"Na": "5 O at 2.29 to 2.48 Å [distorted NaO₅ square pyramid]", "Po": "6 O at 2.08 Å [PoO₆ octahedron]", "O": "1 Po at 2.08 Å and 5 Na at 2.29 to 2.48 Å"}, "shortest_distances_of_other_pairs_Å": {"Na–Na": 2.98, "Na–Po": 3.26}, "lowest_mixture_of_other_formulas": [{"formula": "Na4PoO5", "space_group": "P-1", "share_of_atoms": 0.769, "formation_energy_eV_per_atom": -1.5, "structure_is_by_analogy": true}, {"formula": "Na2O", "space_group": "Fm-3m", "share_of_atoms": 0.231, "formation_energy_eV_per_atom": -1.356, "structure_is_from": "the Materials Project"}], "energy_above_that_mixture_meV_per_atom": -38}, "structure": {"cell": {"a": 9.036, "c": 7.51}, "sites": [["Na", "18f", 0.0459, 0.2615, 0.6684], ["Po", "3a", 0, 0, 0], ["O", "18f", 0.0468, 0.2056, 0.1618]], "relaxed_in": "r²SCAN", "before_relaxation": {"source": "a guess, made by putting other elements into another crystal's structure, with its cell estimated from like compounds, by learned potentials and a fit to DFT's volumes", "space_group": "R-3", "cell": {"a": 9.053, "c": 7.373}, "sites": [["Na", "18f", 0.0458, 0.2616, 0.6648], ["Po", "3a", 0, 0, 0], ["O", "18f", 0.0454, 0.2053, 0.1657]]}}, "notes_on_the_results": {"notes": ["Through its 5 O, Na shares edges with 6 Na and 2 Po, and corners with 8 Na (Na–O–Na 87 to 168°) and 1 Po. Through its 6 O, Po shares edges with 12 Na, and corners with 6 Na.", "The relaxed crystal is itself among the listed phases, one built by analogy with a form of Li₆TeO₆.", "No moments survive from a start with parallel spins.", "The band gap is indirect, from the zone-boundary point k = (0.5, 0.5, 0) to Γ. The least direct gap lies at Γ. Here k is in the reciprocal axes of the conventional cell.", "Spin–orbit coupling narrows the gap in r²SCAN little, if at all. In our tests on such compounds of Pb, Bi or Po, that gap was typically 20 to 30% narrower than HSE06's, which may itself be too wide."]}, "run_times": {"relaxation_and_ground_state": ["The learned potential PET-MAD, first guess at the structure, which DFT may not use (13 atoms): 16 s on 4 vCPUs (AMD EPYC).", "Our DFT code, r²SCAN single point, 3 runs (13 atoms): from 3 s (54 k-points) to 11 s (4×4×4 k-mesh, spin-polarised) on 4 vCPUs (AMD EPYC), summing to 21 s.", "Our DFT code, r²SCAN relaxation (13 atoms, 4×4×4 k-mesh, 9 steps): 24 s on 4 vCPUs (AMD EPYC).", "Our DFT code, r²SCAN single point with band energies, 2 runs (13 atoms, 4×4×4 k-mesh): 7 s (bands at 59 k-points) and 9 s (bands at 84 k-points) on 4 vCPUs (AMD EPYC).", "Our DFT code, r²SCAN+SOC single point with band energies (13 atoms, 54 k-points, bands at 9 k-points): 14 s on 16 vCPUs (Intel Xeon).", "Together these used 8.9 vCPU-minutes."]}}